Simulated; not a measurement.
{"formula": "SrCu2O3", "space_group": "Cmmm", "property": "lattice thermal conductivity", "of": {"temperature_K": 300}, "method": {"name": "the phonons' Boltzmann equation with three-phonon, four-phonon and isotope scattering but none by spins, and wave-like tunnelling between branches, on forces from r²SCAN", "program": "The DFT code, phono3py 4.13 and FourPhonon 1.3, with our own scripts for the force constants", "known_error": "In our test of r²SCAN near 300 K on 44 crystals that are bonded in three dimensions, it lay typically 13% above single crystals' measured values and 50% above polycrystals', and one in ten was off by a factor of 2. None of those was a metal or a magnet, or held hydrogen."}, "notes": ["The conductivity is a mean over directions, for the perfect lattice as it is at 0 K, whether or not that survives to this temperature.", "The force constants were fitted to the forces in 40 randomly displaced supercells, with Born charges found by perturbation theory with PBEsol+U, on the crystal as relaxed in that.", "The strongest bonds set the cubic forces' share, which says little of a loosely held atom.", "The carriers' medians are weighted by the heat that each mode carries, and that of the free path needn't be the product of the other two. These medians follow whichever modes still carry the heat, so more scattering can raise them.", "The carriers' speed along a direction is only its part that way, and the figures that name no direction are of the mean.", "Branches are counted from the lowest at each wavevector.", "The phonons' mesh has 1,950 wavevectors, and a listed mode's share of the heat is that of all its equivalent wavevectors together. The modes nearest Γ also stand for the longer waves that the mesh misses, so their shares, and those of the lowest frequencies, depend on the mesh.", "Tunnelling between branches is in the conductivity, and is left out of the shares of the heat and of the medians. Tunnelling isn't calculated again for any figure in grains, with one isotope or without four-phonon scattering.", "The grains' walls are taken to scatter every phonon.", "The heat capacity and the diffusivity too are the vibrations' alone.", "Wavevectors q are in the reciprocal axes of the conventional cell.", "The remaining notes are on the crystal's structure and ground state.", "The measured crystal that matches it was made under high pressure, and may be only metastable at normal pressure.", "r²SCAN can choose the wrong magnetic order, or give one to a crystal that really has none."], "caution": "The crystal's structure or ground state is in some doubt; see the notes after the results.", "values": {"conductivity_W_per_m_K": 8.3, "conductivity_by_axis_W_per_m_K": {"a": 12, "b": 8.4, "c": 4.2}, "isotopically_pure_conductivity_W_per_m_K": 8.4, "conductivity_in_100_nm_grains_W_per_m_K": 5.8, "lattice_thermal_diffusivity_mm2_per_s": 3.2, "isochoric_heat_capacity_MJ_per_m3_K": 2.62, "heat_carriers": {"median_free_path_nm": 20, "median_speed_km_per_s": 3.2, "median_lifetime_ps": 6.2, "percent_of_heat_capacity_that_carries_half_the_heat": 1.6}, "heat_carriers_along_the_best_direction": {"median_speed_km_per_s": 2.9, "median_lifetime_ps": 4.9, "percent_of_heat_capacity_that_carries_half_the_heat": 1.7}, "heat_carriers_along_the_worst_direction": {"median_speed_km_per_s": 2.0, "median_lifetime_ps": 6.9, "percent_of_heat_capacity_that_carries_half_the_heat": 0.8}, "frequency_below_which_heat_is_carried_cm-1": {"50%": 76, "90%": 243}, "percent_of_heat_by_frequency_cm-1": {"0 to 50": 30, "50 to 100": 32, "100 to 150": 13, "150 to 200": 8, "200 to 250": 7, "250 to 300": 5, "over 300": 5}, "percent_of_heat_by_branch": {"1": 19, "2": 29, "3": 22, "4": 4, "5": 2, "6": 3, "7 to 18": 20}, "modes_that_carry_the_most_heat": [{"branch": 2, "at": "q = (0, 1/5, 0)", "equivalent_wavevectors": 2, "frequency_cm-1": 25, "speed_km_per_s": 4.3, "lifetime_ps": 240, "percent_of_heat": 5.0}, {"branch": 2, "at": "q = (1/13, 0, 0)", "equivalent_wavevectors": 2, "frequency_cm-1": 28, "speed_km_per_s": 4.3, "lifetime_ps": 180, "percent_of_heat": 4.4}, {"branch": 2, "at": "q = (1/13, 0, 1/15)", "equivalent_wavevectors": 4, "frequency_cm-1": 30, "speed_km_per_s": 4.0, "lifetime_ps": 73, "percent_of_heat": 2.6}, {"branch": 3, "at": "q = (1/13, 1/5, 1/15)", "equivalent_wavevectors": 8, "frequency_cm-1": 67, "speed_km_per_s": 6.9, "lifetime_ps": 13, "percent_of_heat": 2.4}, {"branch": 3, "at": "q = (1/13, 1/5, 0)", "equivalent_wavevectors": 4, "frequency_cm-1": 66, "speed_km_per_s": 7.2, "lifetime_ps": 20, "percent_of_heat": 2.3}, {"branch": 3, "at": "q = (0, 1/5, 1/15)", "equivalent_wavevectors": 4, "frequency_cm-1": 45, "speed_km_per_s": 6.6, "lifetime_ps": 19, "percent_of_heat": 1.7}, {"branch": 3, "at": "q = (0, 1/5, 0)", "equivalent_wavevectors": 2, "frequency_cm-1": 43, "speed_km_per_s": 7.3, "lifetime_ps": 24, "percent_of_heat": 1.4}, {"branch": 2, "at": "q = (0, 1/5, 1/15)", "equivalent_wavevectors": 4, "frequency_cm-1": 29, "speed_km_per_s": 3.9, "lifetime_ps": 45, "percent_of_heat": 1.4}], "heat_capacity_weighted_anharmonic_linewidth_percent_of_frequency": 2.3, "cubic_forces_at_classical_thermal_displacements_percent_of_harmonic": 20, "four_phonon_percent_of_heat_carrying_phonons_scattering": 6, "tunnelling_percent_of_conductivity": 3}, "structure": {"cell": {"a": 3.92, "b": 11.526, "c": 3.504}, "sites": [["Sr", "2a", 0, 0, 0], ["Cu", "4j", 0, 0.3347, 0.5], ["O", "2c", 0.5, 0, 0.5], ["O", "4j", 0, 0.1703, 0.5]], "relaxed_in": "r²SCAN", "starting_structure": "a calculated one from the Materials Project"}, "ground_state": {"method": "r²SCAN", "program": "dft", "energy_above_hull_meV_per_atom": 8, "magnetic_order": "antiferromagnetic"}, "notes_on_the_results": {"notes": ["The forces are those of the antiferromagnetic state that was calculated, at 0 K. Its spins then have less symmetry than the crystal, so the fit averages the force constants over their domains, and misses the harmonic forces by 2.3%. Heat that the spins carry is left out, and so is their scattering of phonons. That scattering would lower the lattice's part, above all where the spins are disordered. In our test at 300 K, MnF₂, MnO and MnTe, and NiO and Fe₂O₃ with a U, came out at 0.7 to 1.4 times their measured conductivities, but Cr₂O₃ at 3.4 times.", "The conductivity would be 7% higher without four-phonon scattering, and 1% lower in the relaxation-time approximation.", "Our own correction for the longest sound waves, which phono3py's mesh samples poorly, gives 11% of the conductivity.", "A separate calculation of its harmonic spectrum, by frozen waves, found no imaginary mode at its own wavevectors.", "The remaining notes are on the crystal's structure and ground state.", "The crystal's relaxation began in space group Pmmn with 12 atoms in the primitive cell, and ended within 0.03 Å of the higher symmetry of space group Cmmm.", "Without a U, the gap in r²SCAN of a compound with moments on an open d shell can be several times too narrow."]}, "run_times": {"this_property": ["Drawing of randomly displaced supercells: 2 s on 4 vCPUs (AMD EPYC).", "r²SCAN single point, 44 runs (spin-polarised): from 2.6 min (72 atoms, 12 k-points) to 23 min (120 atoms, 8 k-points) on 16 vCPUs, summing to 5.3 h.", "PBEsol+U single point, 4 runs (24 atoms, spin-polarised): from 17 s (16 k-points, light settings) to 40 s (30 k-points) on 4 vCPUs (Intel Xeon), summing to 1.9 min.", "PBEsol+U single point (24 atoms, 144 k-points, spin-polarised): 11 s on 16 vCPUs (AMD EPYC).", "PBEsol+U search for the lowest filling of the orbitals, 2 runs (24 atoms, spin-polarised, light settings): 14 s (16 k-points) and 26 s (8 k-points) on 4 vCPUs (Intel Xeon).", "PBEsol+U relaxation (24 atoms, 30 k-points, spin-polarised, 7 steps): 44 s on 16 vCPUs (AMD EPYC).", "PBEsol+U single point with band energies, 5 runs (24 atoms, 144 k-points, spin-polarised): from 17 s (bands at 9 k-points) to 53 s (bands at 71 k-points) on 16 vCPUs, summing to 2.7 min.", "PBEsol+U DFPT permittivity and Born charges with their ground state (24 atoms, 72 k-points, 576-point k-mesh for the field's response in a reduced basis, spin-polarised): 8.7 min on 32 vCPUs (AMD EPYC).", "phono3py and FourPhonon, phonon Boltzmann transport with three-phonon scattering and randomly sampled four-phonon processes, after a fit of force constants to given forces (6 atoms, 1,950 three-phonon q-points): 3.3 min on 16 vCPUs (Intel Xeon).", "Together these used 92 vCPU-hours."]}}